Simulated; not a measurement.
{"formula": "Li2CuO2", "space_group": "Immm", "property": "effective masses", "method": {"name": "r²SCAN without spin–orbit coupling or phonons, as the bare bands' conductivity masses, averaged over each edge's carriers at 300 K", "program": "Our DFT code and BoltzTraP2 26.3.1", "known_error": "We have no test on magnets or on bands as narrow as its electrons', whose masses depend strongly on the functional, and whose real carriers often hop as small polarons."}, "notes": ["A carrier's mass is the harmonic mean over directions.", "The distance to the next band is the least at one k-point, among the states within 0.1 eV of the edge.", "The moments are held in their order, which a real crystal may have lost at 300 K. Another order, even of nearly the same energy, can halve or double a heavy mass.", "Values are capped at 50 mₑ. A heavier mass is only rough, and the interpolation's noise can make it far too light.", "The remaining notes are on the crystal's structure and ground state.", "r²SCAN can choose the wrong magnetic order, or give one to a crystal that really has none."], "caution": "Some of these results are doubtful; see the notes after them.", "values": {"electron_mass_mₑ": 5.4, "electron_masses_by_direction_mₑ": {"along a": 2.4, "along c": 8.9, "along b": 35}, "electron_density_of_states_mass_mₑ": 12, "effective_density_of_conduction_states_at_300_K_per_cm3": 1.1e+21, "distance_to_the_next_conduction_band_of_its_spin_eV": 2.11, "hole_mass_mₑ": 2.2, "hole_masses_by_direction_mₑ": {"along a": 0.76, "along c": 35, "along b": "over 50"}, "hole_density_of_states_mass_mₑ": 9.9, "effective_density_of_valence_states_at_300_K_per_cm3": 7.8e+20, "distance_to_the_next_valence_band_of_its_spin_eV": 0.89}, "structure": {"cell": {"a": 2.859, "b": 3.661, "c": 9.255}, "sites": [["Li", "4i", 0, 0, 0.289], ["Cu", "2a", 0, 0, 0], ["O", "4j", 0.5, 0, 0.1435]], "relaxed_in": "r²SCAN", "starting_structure": "a measured one from the Crystallography Open Database"}, "ground_state": {"method": "r²SCAN", "program": "our DFT code", "energy_above_hull_meV_per_atom": 0, "magnetic_order": "antiferromagnetic"}, "notes_on_the_results": {"notes": ["Holes: 0.76 mₑ along a, 34.6 along c and 150 along b, with a harmonic mean of 2.21. Their density-of-states mass, with all bands and valleys, is 9.87 mₑ. At the edge's own wavevector, the next band of its spin lies 1.06 eV lower. Among the states within 0.1 eV of the edge, that vertical distance falls to about 0.89 eV.", "The gap of these bands, 1.31 eV, is well under HSE06's, 3.47, but HSE06 can overstate the gaps of such compounds, so either may be the nearer.", "The magnetic cell is twice as large as the crystal's primitive cell. That folds the bands, so the next band can be the same one, brought from another wavevector.", "The remaining notes are on the crystal's structure and ground state.", "An estimate puts this formula's other structure higher. It rests on a stored DFT result in VASP's r²SCAN+rVV10, shifted by a fit to the scale of our DFT code's r²SCAN. Only the shift depends on a structure that a learned potential relaxed.", "Without a U, the gap in r²SCAN of a compound with moments on an open d shell can be several times too narrow."]}, "run_times": {"this_property": ["Our DFT code, r²SCAN single point with band energies, 5 runs (10 atoms, 400 k-points, spin-polarised): from 6 s (bands at 108 k-points) to 11 s (bands at 320 k-points) on 16 vCPUs (AMD EPYC), summing to 46 s.", "Our DFT code, r²SCAN single point with band energies (10 atoms, 400 k-points, bands at 1 k-point, spin-polarised): 15 s on 4 vCPUs (AMD EPYC).", "BoltzTraP2, band interpolation and Boltzmann transport (10 atoms, 4 bands, 614 irreducible k-points): 12 s on 4 vCPUs (Intel Xeon).", "Together these used 14 vCPU-minutes."]}}